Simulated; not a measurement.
{"formula": "MnO", "space_group": "Fm-3m", "property": "sound speeds, the Debye temperature, and rough estimates of the thermal conductivity", "method": {"name": "Christoffel's equation for sound, starting from the crystal as relaxed in LAK", "program": "VASP 6.6.1", "run_in": "LAK", "by_quantity": ["Debye temperature, longitudinal speed of sound, transverse speed of sound: LAK, from the elastic constants"], "in_general": "The elastic constants, from strained cells in the ground state's own method, give the speeds and the Debye temperature. Cahill's model gives the conductivity of a glass, and Slack's formula a rough one for the crystal, with no scattering calculated and the anharmonicity guessed from Poisson's ratio. In our test on 51 measured crystals, with r²SCAN's elastic constants, Slack's was typically off by a factor of 2.6, either way. The ground state's own program gives the stresses. Our own scripts fit the elastic constants to them, and apply the published formulas."}, "values": {"longitudinal_sound_speed_of_a_polycrystal_in_km/s": 6.61, "shear_sound_speed_of_a_polycrystal_in_km/s": 3.27, "Debye_mean_of_the_sound_speeds_in_km/s": 3.65, "highest_sound_speed_in_any_direction_in_km/s": 6.94, "lowest_sound_speed_in_any_direction_in_km/s": 2.67, "acoustic_impedance_of_a_polycrystal_in_MRayl": 35.1, "Debye_temperature_from_the_elastic_constants_in_K": 487, "least_lattice_thermal_conductivity_at_300_K_by_Cahill's_model_in_W/(m_K)": 1.2, "lattice_thermal_conductivity_at_300_K_by_Slack's_formula_in_W/(m_K)": 14.0}, "structure": {"cell": {"a": 4.462}, "sites": [["Mn", "4a", 0, 0, 0], ["O", "4b", 0.5, 0.5, 0.5]], "relaxed_in": "LAK", "starting_structure": "a measured one from the Crystallography Open Database"}, "notes_on_the_results": {"notes": ["Sound, from the elastic constants by VASP's LAK: in a polycrystal 6.61 km/s lengthwise and 3.27 in shear, from a bulk modulus of 156 GPa, a shear modulus of 56.8 GPa and a density of 5.30 g/cm³. Its acoustic impedance is 35.1 MRayl.", "The three waves' speeds in km/s are 6.24, 3.75 and 3.75 along a. Over all directions they range from 2.67 to 6.94.", "Debye temperature: 487 K, from a mean speed of 3.65 km/s, which is over the single crystal's directions and weights the slowest waves most.", "Cahill's model gives 1.20 W/(m K) at 300 K for the conductivity that its lattice would have as a glass, which is roughly the least that it could have.", "Slack's formula gives 14 W/(m K) at 300 K, for 2 atoms in the primitive cell and a Grüneisen parameter of 2.03, which is only guessed from Poisson's ratio, 0.34. No scattering of phonons was calculated."]}, "run_times": {"this_calculation": ["The learned potential PET-OMat, finite-difference Hessian to precondition DFT's relaxation, 5 runs (4 atoms): 1 to 2 s each on 4 vCPUs, summing to 8 s.", "VASP, LAK relaxation in a fixed cell for the elastic constants, 5 runs (4 atoms, 500 k-points, spin-polarised, 1 step): 60 s to 1.8 min each on 16 vCPUs, summing to 7.6 min.", "Together these used 2.0 vCPU-hours."]}}